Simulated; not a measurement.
{"series": "Wet etching by H₂O₂, as an oxidant, with 3 further water molecules: Si–CH₃, with OH or OSiH₃ on the centre", "what_changes": "the number of OSiH₃ groups on the centre", "about": "These values are gathered from the members' own records, and the series may have further members that aren't given here. A pair of members is compared in the methods that have both. The methods disagree on it if two put it in opposite orders, each by more than any stated margin, and it's otherwise too close to tell if one is within that margin. Signs are counted likewise. A percentage is null where the mean size is within the margin. Agreement between methods doesn't show that they're right.", "quantities": [{"quantity": "the free-energy barrier at 25 °C, in kJ/mol, as the largest rise from the separate reactants, their complex or an intermediate", "methods_and_checks": ["Each cluster is a free molecule, whose name gives the bond that breaks after a dash, or as atoms 1 and 2 of its SMILES, and one step's rate isn't a film's etch rate. The functionals' values are def2-TZVPD single points by PySCF 2.15.1, in SMD water unless another continuum is named, on B3LYP-D4's structures, which a learned potential proposed, and with B3LYP-D4's vibrations. Any CCSD(T) is Psi4 1.11's DLPNO, with MP2's correction to the basis limit and ωB97M-V's solvation. The separate reactants are the cluster alone, and the etchant with its waters, each at 1 mol/L but for water, which is pure. Every method's barrier is along the path whose top is the lowest found by ωB97M-V, though it may start from a minimum beside that path, and every method's highest free energy is on that same path, which needn't be the lowest by the other methods. These calculations missed their check against measurements. ωB97M-V's barriers are 13 kJ/mol (17%) off on average for molecules in water, and order 49 of 53 clearly different pairs rightly, but its differences are about as far off as the measured ones are large. Against films' etch rates it's 27 kJ/mol (30%) off for Si, Ge and their compounds, and 44 (54%) too low for metals' oxides. It orders only 24 of 35 clear pairs of films rightly, and wrongly makes nitride faster than silica in dilute HF, and Ge slower than Si in H₂O₂.", "In our oxidations by peroxides, ωB97M-V is on average 14 kJ/mol (about 12% of the barrier) above CCSD(T) at 100 highest saddles whose O–O is over 1.7 Å, by up to 49, but on average level with it at 292 shorter ones. So a barrier with a long O–O is probably too high, and its choice between two mechanisms with unlike O–O lengths is unreliable.", "The products' complex is the lowest oxidised form that was found, which may lie further steps beyond the last saddle."], "members": [{"member": "Si(OH)₃–CH₃", "note": "Oxidation in several steps.", "ωB97M-V": 174.4, "PBE0-D3(BJ)": 159.3, "r²SCAN-D4": 118.5, "LC-ωPBE-D3(BJ)": 199.8, "CCSD(T)": 170.5, "ωB97M-V in C-PCM": 175.6}, {"member": "Si(OSiH₃)(OH)₂–CH₃", "note": "Oxidation in several steps.", "ωB97M-V": 170.5, "PBE0-D3(BJ)": 155.0, "r²SCAN-D4": 113.6, "LC-ωPBE-D3(BJ)": 195.7, "ωB97M-V in C-PCM": 172.1}, {"member": "Si(OSiH₃)₂(OH)–CH₃", "note": "Oxidation in several steps.", "ωB97M-V": 174.2, "PBE0-D3(BJ)": 162.3, "r²SCAN-D4": 123.7, "LC-ωPBE-D3(BJ)": 199.8, "ωB97M-V in C-PCM": 175.8}, {"member": "Si(OSiH₃)₃–CH₃", "note": "Oxidation in several steps.", "ωB97M-V": 177.3, "PBE0-D3(BJ)": 164.5, "r²SCAN-D4": 122.7, "LC-ωPBE-D3(BJ)": 203.4, "ωB97M-V in C-PCM": 179.5}], "agreement": {"margin": 4.0, "all methods": {"on_each_member's_sign": {"agree": 4, "disagree": 0}, "on_each_pair's_order": {"agree": 1, "disagree": 0, "too_close_to_tell": 5}}, "PBE0-D3(BJ) against ωB97M-V": {"on_each_member's_sign": {"agree": 4, "disagree": 0}, "on_each_pair's_order": {"agree": 1, "disagree": 0, "too_close_to_tell": 5}, "mean_difference": -13.8, "mean_absolute_difference_as_percent_of_the_mean_size": 7.9, "mean_absolute_difference_in_changes_between_members_as_percent_of_their_mean_size": null}, "r²SCAN-D4 against ωB97M-V": {"on_each_member's_sign": {"agree": 4, "disagree": 0}, "on_each_pair's_order": {"agree": 1, "disagree": 0, "too_close_to_tell": 5}, "mean_difference": -54.5, "mean_absolute_difference_as_percent_of_the_mean_size": 31.3, "mean_absolute_difference_in_changes_between_members_as_percent_of_their_mean_size": null}, "LC-ωPBE-D3(BJ) against ωB97M-V": {"on_each_member's_sign": {"agree": 4, "disagree": 0}, "on_each_pair's_order": {"agree": 1, "disagree": 0, "too_close_to_tell": 5}, "mean_difference": 25.6, "mean_absolute_difference_as_percent_of_the_mean_size": 14.7, "mean_absolute_difference_in_changes_between_members_as_percent_of_their_mean_size": null}, "ωB97M-V in C-PCM against ωB97M-V": {"on_each_member's_sign": {"agree": 4, "disagree": 0}, "on_each_pair's_order": {"agree": 1, "disagree": 0, "too_close_to_tell": 5}, "mean_difference": 1.65, "mean_absolute_difference_as_percent_of_the_mean_size": 0.9, "mean_absolute_difference_in_changes_between_members_as_percent_of_their_mean_size": null}}}, {"quantity": "the path's highest free energy above the separate reactants at 25 °C, in kJ/mol", "methods_and_checks": ["Each cluster is a free molecule, whose name gives the bond that breaks after a dash, or as atoms 1 and 2 of its SMILES, and one step's rate isn't a film's etch rate. The functionals' values are def2-TZVPD single points by PySCF 2.15.1, in SMD water unless another continuum is named, on B3LYP-D4's structures, which a learned potential proposed, and with B3LYP-D4's vibrations. Any CCSD(T) is Psi4 1.11's DLPNO, with MP2's correction to the basis limit and ωB97M-V's solvation. The separate reactants are the cluster alone, and the etchant with its waters, each at 1 mol/L but for water, which is pure. Every method's barrier is along the path whose top is the lowest found by ωB97M-V, though it may start from a minimum beside that path, and every method's highest free energy is on that same path, which needn't be the lowest by the other methods. These calculations missed their check against measurements. ωB97M-V's barriers are 13 kJ/mol (17%) off on average for molecules in water, and order 49 of 53 clearly different pairs rightly, but its differences are about as far off as the measured ones are large. Against films' etch rates it's 27 kJ/mol (30%) off for Si, Ge and their compounds, and 44 (54%) too low for metals' oxides. It orders only 24 of 35 clear pairs of films rightly, and wrongly makes nitride faster than silica in dilute HF, and Ge slower than Si in H₂O₂.", "In our oxidations by peroxides, ωB97M-V is on average 14 kJ/mol (about 12% of the barrier) above CCSD(T) at 100 highest saddles whose O–O is over 1.7 Å, by up to 49, but on average level with it at 292 shorter ones. So a barrier with a long O–O is probably too high, and its choice between two mechanisms with unlike O–O lengths is unreliable.", "The products' complex is the lowest oxidised form that was found, which may lie further steps beyond the last saddle."], "members": [{"member": "Si(OH)₃–CH₃", "ωB97M-V": 174.4, "PBE0-D3(BJ)": 159.3, "r²SCAN-D4": 118.5, "LC-ωPBE-D3(BJ)": 199.8, "CCSD(T)": 170.5, "ωB97M-V in C-PCM": 175.6}, {"member": "Si(OSiH₃)(OH)₂–CH₃", "ωB97M-V": 170.5, "PBE0-D3(BJ)": 155.0, "r²SCAN-D4": 113.6, "LC-ωPBE-D3(BJ)": 195.7, "ωB97M-V in C-PCM": 172.1}, {"member": "Si(OSiH₃)₂(OH)–CH₃", "ωB97M-V": 174.2, "PBE0-D3(BJ)": 162.3, "r²SCAN-D4": 123.7, "LC-ωPBE-D3(BJ)": 199.8, "ωB97M-V in C-PCM": 175.8}, {"member": "Si(OSiH₃)₃–CH₃", "ωB97M-V": 177.3, "PBE0-D3(BJ)": 164.5, "r²SCAN-D4": 122.7, "LC-ωPBE-D3(BJ)": 203.4, "ωB97M-V in C-PCM": 179.5}], "agreement": {"margin": 4.0, "all methods": {"on_each_member's_sign": {"agree": 4, "disagree": 0}, "on_each_pair's_order": {"agree": 1, "disagree": 0, "too_close_to_tell": 5}}, "PBE0-D3(BJ) against ωB97M-V": {"on_each_member's_sign": {"agree": 4, "disagree": 0}, "on_each_pair's_order": {"agree": 1, "disagree": 0, "too_close_to_tell": 5}, "mean_difference": -13.8, "mean_absolute_difference_as_percent_of_the_mean_size": 7.9, "mean_absolute_difference_in_changes_between_members_as_percent_of_their_mean_size": null}, "r²SCAN-D4 against ωB97M-V": {"on_each_member's_sign": {"agree": 4, "disagree": 0}, "on_each_pair's_order": {"agree": 1, "disagree": 0, "too_close_to_tell": 5}, "mean_difference": -54.5, "mean_absolute_difference_as_percent_of_the_mean_size": 31.3, "mean_absolute_difference_in_changes_between_members_as_percent_of_their_mean_size": null}, "LC-ωPBE-D3(BJ) against ωB97M-V": {"on_each_member's_sign": {"agree": 4, "disagree": 0}, "on_each_pair's_order": {"agree": 1, "disagree": 0, "too_close_to_tell": 5}, "mean_difference": 25.6, "mean_absolute_difference_as_percent_of_the_mean_size": 14.7, "mean_absolute_difference_in_changes_between_members_as_percent_of_their_mean_size": null}, "ωB97M-V in C-PCM against ωB97M-V": {"on_each_member's_sign": {"agree": 4, "disagree": 0}, "on_each_pair's_order": {"agree": 1, "disagree": 0, "too_close_to_tell": 5}, "mean_difference": 1.65, "mean_absolute_difference_as_percent_of_the_mean_size": 0.9, "mean_absolute_difference_in_changes_between_members_as_percent_of_their_mean_size": null}}}, {"quantity": "the free energy of the whole reaction with the neutral reagent, between separate molecules with no explicit water at 25 °C, in kJ/mol", "methods_and_checks": ["Each cluster is a free molecule, whose name gives the bond that breaks after a dash, or as atoms 1 and 2 of its SMILES, and one step's rate isn't a film's etch rate. The functionals' values are def2-TZVPD single points by PySCF 2.15.1, in SMD water unless another continuum is named, on B3LYP-D4's structures, which a learned potential proposed, and with B3LYP-D4's vibrations. Any CCSD(T) is Psi4 1.11's DLPNO, with MP2's correction to the basis limit and ωB97M-V's solvation. The separate reactants are the cluster alone, and the etchant with its waters, each at 1 mol/L but for water, which is pure.", "Against eight measured equilibria, ωB97M-V's net reactions are 28 kJ/mol (109%) too favourable for the four in which HF replaces a borate's OH, and 6 (47%) off on average for the rest."], "members": [{"member": "Si(OH)₃–CH₃", "ωB97M-V": -326.7, "PBE0-D3(BJ)": -320.0, "r²SCAN-D4": -323.1, "LC-ωPBE-D3(BJ)": -325.4, "CCSD(T)": -336.1, "ωB97M-V in C-PCM": -328.7}, {"member": "Si(OSiH₃)(OH)₂–CH₃", "ωB97M-V": -326.9, "PBE0-D3(BJ)": -320.6, "r²SCAN-D4": -323.4, "LC-ωPBE-D3(BJ)": -326.1, "CCSD(T)": -336.6, "ωB97M-V in C-PCM": -328.5}, {"member": "Si(OSiH₃)₂(OH)–CH₃", "ωB97M-V": -322.2, "PBE0-D3(BJ)": -315.8, "r²SCAN-D4": -318.7, "LC-ωPBE-D3(BJ)": -321.4, "CCSD(T)": -332.2, "ωB97M-V in C-PCM": -323.8}, {"member": "Si(OSiH₃)₃–CH₃", "ωB97M-V": -322.6, "PBE0-D3(BJ)": -315.7, "r²SCAN-D4": -318.9, "LC-ωPBE-D3(BJ)": -321.5, "CCSD(T)": -332.7, "ωB97M-V in C-PCM": -323.7}], "agreement": {"margin": 4.0, "all methods": {"on_each_member's_sign": {"agree": 4, "disagree": 0}, "on_each_pair's_order": {"agree": 1, "disagree": 0, "too_close_to_tell": 5}}, "PBE0-D3(BJ) against ωB97M-V": {"on_each_member's_sign": {"agree": 4, "disagree": 0}, "on_each_pair's_order": {"agree": 4, "disagree": 0, "too_close_to_tell": 2}, "mean_difference": 6.57, "mean_absolute_difference_as_percent_of_the_mean_size": 2.0, "mean_absolute_difference_in_changes_between_members_as_percent_of_their_mean_size": null}, "r²SCAN-D4 against ωB97M-V": {"on_each_member's_sign": {"agree": 4, "disagree": 0}, "on_each_pair's_order": {"agree": 4, "disagree": 0, "too_close_to_tell": 2}, "mean_difference": 3.58, "mean_absolute_difference_as_percent_of_the_mean_size": 1.1, "mean_absolute_difference_in_changes_between_members_as_percent_of_their_mean_size": null}, "LC-ωPBE-D3(BJ) against ωB97M-V": {"on_each_member's_sign": {"agree": 4, "disagree": 0}, "on_each_pair's_order": {"agree": 2, "disagree": 0, "too_close_to_tell": 4}, "mean_difference": 1.0, "mean_absolute_difference_as_percent_of_the_mean_size": 0.3, "mean_absolute_difference_in_changes_between_members_as_percent_of_their_mean_size": null}, "CCSD(T) against ωB97M-V": {"on_each_member's_sign": {"agree": 4, "disagree": 0}, "on_each_pair's_order": {"agree": 1, "disagree": 0, "too_close_to_tell": 5}, "mean_difference": -9.8, "mean_absolute_difference_as_percent_of_the_mean_size": 3.0, "mean_absolute_difference_in_changes_between_members_as_percent_of_their_mean_size": null}, "ωB97M-V in C-PCM against ωB97M-V": {"on_each_member's_sign": {"agree": 4, "disagree": 0}, "on_each_pair's_order": {"agree": 4, "disagree": 0, "too_close_to_tell": 2}, "mean_difference": -1.58, "mean_absolute_difference_as_percent_of_the_mean_size": 0.5, "mean_absolute_difference_in_changes_between_members_as_percent_of_their_mean_size": null}}}]}